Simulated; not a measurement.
{"guest": "N", "face": "Ir(100)", "about": "N in place of Ir, from the face inwards. That bears on whether it gathers at the face of a growing film of Ir, or is buried in it. The real clean face rebuilds into a denser layer, for which this cell has no room.", "method": "Plane-wave PAW DFT in VASP 6.6.1, with its usual datasets at 450 eV. rev-vdW-DF2 made the structures, from the proposals of the learned potential PET-MAD. RPBE, BEEF-vdW and r²SCAN+rVV10 are single points on those, with all lengths scaled to each one's own lattice. The face is an ideal one, in a small cell with no other defect, and energies are electronic unless they say otherwise. The slab is Ir48, 9.6 Å thick with its lowest 16 atoms held, in a cell of 0.60 nm² by 23.2 Å. Its k-mesh is 3×3 for structures and 5×5 for energies, which are extrapolated from a Gaussian smearing of 0.2 eV, and have a dipole correction. The slab's runs have no spin, and each state was tested for a magnet from one start in rev-vdW-DF2. Against rev-vdW-DF2's, lengths are +0.7% in RPBE, +0.6% in BEEF-vdW, -0.4% in r²SCAN+rVV10. The guest is counted from NH3 less 3/2 H2, in the gas, and the atom that it replaces from solid Ir.", "search": "One Ir atom was replaced in each of 3 of its planes. At each site, PET-MAD relaxed 32 starts up to 1.5 Å off the site, and DFT the lowest one or two that stayed within 2.4 Å of it and left the other atoms on theirs. Any structure in which whole planes of the film had slid was set aside, even if lower, since these values are for the unfaulted film. The guest may be lower between the atoms, on top of the face, or where a neighbour has filled the site, none of which is sought here, and nor is any barrier.", "known_errors": ["Our check against measurements, mostly quoted ones, had only lone atoms in pure metals, with no halogen and only two on a lattice site. It added the interstitials' zero-point energies. For the deepest H's energy against the enthalpy of solution in the bulk, in 14 cases (H), rev-vdW-DF2 was off by a mean 0.11 eV (24% of their mean size), and by 21% in the changes between them, which met our mark. The first figure is 42% in RPBE, 52% in BEEF-vdW and 23% in r²SCAN+rVV10. For the face's state against the deepest, beside the enthalpy of segregation, in 15 cases (C, S, Si and H), rev-vdW-DF2 was off by a mean 0.29 eV (23% of their mean size), and by 56% in the changes between them, which missed our mark. The first figure is 25% in RPBE, 25% in BEEF-vdW and 30% in r²SCAN+rVV10. Those on a lattice site were off by 0.70 eV (50%) and 0.75 eV (79%), against measurements that we had marked beforehand as weak.", "In random samples, the differences between a case's states and tops moved by a mean 0.01 eV (1% of their mean size) and at most 0.10 eV, in 174 cases, with two more k-points each way in rev-vdW-DF2. Lone atoms' formation energies then moved by a mean 0.01 eV (1% of their mean size) and at most 0.14 eV, in 171 cases. The Bader charges' grid wasn't tested.", "Our DFT code, a second code with its own datasets, differed on the energies between states and tops by a mean 0.02 eV (1% of their mean size) and at most 0.14 eV, in 122 cases, and in r²SCAN+rVV10 by a mean 0.02 eV (1% of their mean size) and at most 0.15 eV, in 122 cases. It didn't repeat the formation energies.", "On lattice sites, a larger slab moved those differences in rev-vdW-DF2 by a mean 0.11 eV (13% of their mean size) and at most 0.53 eV, in 18 cases, and the formation energies by a mean 0.09 eV (5% of their mean size) and at most 0.59 eV, in 20 cases.", "Between the atoms, a larger slab moved those differences in rev-vdW-DF2 by a mean 0.08 eV (4% of their mean size) and at most 0.37 eV, in 9 cases, and the formation energies by a mean 0.05 eV (4% of their mean size) and at most 0.20 eV, in 9 cases.", "With three times the starts, on the same potential, 1 of 119 states and 1 of 15 tops were new or over 0.05 eV lower."], "sites": [{"site_under_the_outermost_atoms_Å": 0.0, "the_guest_lies": "beside or over the vacancy, rather than in it", "formation_energy_eV": {"rev-vdW-DF2": 1.17, "RPBE": 1.38, "BEEF-vdW": 1.24, "r²SCAN+rVV10": 1.19, "range": "0.21 eV, 17% of their mean size", "signs": "agree"}, "energy_over_that_at_3.8_Å_eV": {"rev-vdW-DF2": -3.55, "RPBE": -3.54, "BEEF-vdW": -3.5, "r²SCAN+rVV10": -3.75, "range": "0.25 eV, 7% of their mean size", "signs": "agree"}, "in_rev-vdW-DF2": {"move_off_the_site_Å": 2.25, "height_over_the_clean_face's_outermost_atoms_Å": 0.79, "nearest_neighbours_Å": {"Ir": [1.98, 1.99, 1.99]}, "bader_charge_e": -0.73, "largest_move_of_a_film_atom_Å": 0.13, "it_and_its_neighbours_Å": "N 0.00 0.00 0.79; Ir 0.00 -1.85 0.09; Ir -1.84 0.21 0.05; Ir 1.84 0.21 0.05"}}, {"site_under_the_outermost_atoms_Å": 1.8, "outcome": "No minimum was found with the guest on that site. DFT's starts ended 2 with the guest over 2.4 Å from the site."}, {"site_under_the_outermost_atoms_Å": 3.8, "the_guest_lies": "beside or over the vacancy, rather than in it", "formation_energy_eV": {"rev-vdW-DF2": 4.72, "RPBE": 4.93, "BEEF-vdW": 4.73, "r²SCAN+rVV10": 4.94, "range": "0.22 eV, 5% of their mean size", "signs": "agree"}, "in_rev-vdW-DF2": {"move_off_the_site_Å": 1.04, "height_over_the_clean_face's_outermost_atoms_Å": -3.17, "nearest_neighbours_Å": {"Ir": [1.99, 1.99, 1.99]}, "bader_charge_e": -0.69, "largest_move_of_a_film_atom_Å": 0.06, "it_and_its_neighbours_Å": "N 0.00 0.00 -3.17; Ir -1.33 -0.66 -1.84; Ir 0.66 1.33 -1.85; Ir -1.33 1.33 -3.83"}}], "run_times": ["rev-vdW-DF2 single points on a crystal at several volumes in VASP (1 atoms): 359 s on 16 vCPUs (AMD EPYC).", "RPBE single points on a crystal at several volumes in VASP (1 atoms): 35 s on 16 vCPUs (AMD EPYC).", "BEEF-vdW single points on a crystal at several volumes in VASP (1 atoms): 226 s on 16 vCPUs (Intel Xeon).", "r²SCAN+rVV10 single points on a crystal at several volumes in VASP (1 atoms): 80 s on 16 vCPUs (AMD EPYC).", "a search with the learned potential PET-MAD, 4 runs (48 atoms): 35 to 50 s each on 16 vCPUs (AMD EPYC, Intel Xeon).", "rev-vdW-DF2 relaxation of a slab in VASP, with the learned potential PET-MAD choosing the steps, 7 runs (48 atoms): 438 to 1,533 s each on 16 vCPUs (AMD EPYC, Intel Xeon).", "rev-vdW-DF2 single point on a slab in VASP, with Bader's charges by critic2, 4 runs (48 atoms): 315 to 485 s each on 16 vCPUs (AMD EPYC, Intel Xeon).", "RPBE, BEEF-vdW and r²SCAN+rVV10 single points on a slab in VASP, 3 runs (48 atoms): 1,402 to 3,243 s each on 16 vCPUs (AMD EPYC).", "rev-vdW-DF2 test for spin in VASP, 3 runs (48 atoms): 736 to 1,189 s each on 16 vCPUs (AMD EPYC, Intel Xeon).", "rev-vdW-DF2 relaxation of a molecule, and its single points in four functionals, in VASP, 2 runs (2 to 4 atoms): 132 to 197 s each on 16 vCPUs (AMD EPYC, Intel Xeon)."]}